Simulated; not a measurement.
{"formula": "Zr5Rh6In", "space_group": "Immm", "property": "optical response and colour of a metal", "method": {"name": "r²SCAN", "program": "dft", "known_error": "In our tests on 21 metals, its reflectance near 633 nm missed the measured one by 4 percentage points in the median, but by 19 to 28 in copper, TiN and AuAl₂, and in an earlier test by 38 in VN."}, "notes": ["The spectrum is that of independent particles, without local fields or spin–orbit coupling. The free electrons' damping isn't calculated, but taken as 0.1 eV. The transitions between bands are smeared by 0.1 eV, and their lifetimes, which would smooth peaks and dips, are left out.", "A reflectance is a flat surface's at normal incidence, and the colour is that of its mirror reflection in daylight. They and ε are means over polarisations. The film is free-standing and has that mean ε, and the sunlight is AM1.5G. The sphere is far smaller than the wavelength, and a value for a range is a mean over photon energy. The dip is the lowest clear local minimum from 390 to 750 nm, and its place is only rough.", "The lowest plasmon is taken as the first energy at which ε₁ rises through zero with an ε₂ under 2, or under 5 if that zero is sharp. The strongest peak of energy loss can lie far higher. Over 8 eV ε₁ often grazes zero, so the plasmon can be many eV wide, and another zero could have counted. Its energy hasn't been tested against measurement."], "values": {"unscreened_plasma_energy_of_free_electrons_eV": 3.16, "least_unscreened_plasma_energy_over_polarisations_eV": 2.48, "polarisation_of_plasmon_and_onset": "along a", "lowest_plasmon_eV": 12.14, "interband_onset_eV": null, "reflectance_percent": {"450 nm": 43, "550 nm": 42, "633 nm": 47, "650 nm": 48}, "permittivity_at_633_nm": {"ε1": 1.3, "ε2": 15}, "dip_in_reflectance": {"wavelength_nm": 500, "reflectance_percent": 41}, "interband_ε2": {"0.5 eV": 95, "0.75 eV": 45, "1 eV": 30, "1.25 eV": 25, "1.5 eV": 19, "2 eV": 14, "3 eV": 15, "5 eV": 14}, "colour_CIELAB": {"L*": 72, "a*": 4, "b*": 1, "C*": 4}, "sunlight_absorbed_by_an_opaque_piece_percent": 44, "daylight_through_a_10_nm_film_percent": 32, "width_of_hyperbolic_range_eV": 0.0, "absorption_of_a_small_sphere_in_water_um2_per_um3": {"400 to 700 nm": 13, "700 to 1350 nm": 6.3}, "mean_interband_ε2_from_800_to_2500_nm": 37}, "structure": {"cell": {"a": 4.698, "b": 6.276, "c": 14.261}, "sites": [["Zr", "2a", 0, 0, 0], ["Zr", "4i", 0, 0, 0.3402], ["Zr", "4j", 0.5, 0, 0.1653], ["Rh", "4h", 0, 0.2625, 0.5], ["Rh", "8l", 0, 0.2477, 0.1753], ["In", "2d", 0.5, 0, 0.5]], "relaxed_in": "r²SCAN", "starting_structure": "a calculated one from the Alexandria database"}, "ground_state": {"method": "r²SCAN", "program": "dft", "energy_above_hull_meV_per_atom": 59, "magnetic_order": "none"}, "notes_on_the_results": {"notes": ["The free electrons' plasma energy is 3.16 eV (4.1 along a, 2.5 along b and 2.6 along c). The plasmon is given for light polarised along a, where the crystal conducts best. That polarisation's ε₁ first rises through zero at 1.83 eV, but with an ε₂ of 13 that is too damped to count as a plasmon. The lowest zero that is sharp, or has little loss, is the plasmon at 12.14 eV.", "Up to 8 eV, the mean ε₂ of the transitions between bands has a local peak of 20 at 3.9 eV. For light polarised along a, the ε₂ of the transitions between bands is already over 1 at 0.3 eV, the lowest energy that is looked at, so no onset is given. A clear window, in which it stays under 1 just above the plasmon, is looked for only where the plasmon lies under 5 eV.", "At 633 nm, by axis, ε is 1.7 + 12i along a, 1.3 + 21i along b and 0.88 + 12i along c. Depending on the polarisation, it reflects 43% along a, 53% along b and 44% along c, a contrast of 10 points.", "The absorption of a small sphere of it in water has no strong, clear peak between 0.5 and 5 eV, but rises to 39 μm² per μm³ by 5 eV. The sphere's plasmon needs ε₁ near −3.5 and a small ε₂.", "From 0.92 eV to 1.90 eV, ε₁ is negative for one polarisation and positive for another, and that is the widest of several such stretches. But to count as hyperbolic it has to be larger in size than ε₂ in both, and no such range is 0.05 eV wide. Within that stretch it comes nearest at 1.56 eV, where ε is −4.4 + 14i along a, 8.4 + 25i along b and −8.2 + 17i along c.", "The remaining notes are on the crystal's structure and ground state.", "The crystal's relaxation began in space group C2/m with 12 atoms in the primitive cell, and ended within 0.03 Å of the higher symmetry of space group Immm."]}, "run_times": {"this_property": ["r²SCAN single point with independent-particle optics (12 atoms, 320 k-points, 160-point k-mesh for the optics, 208 bands, k·p interpolation between the k-points): 69 s on 16 vCPUs (AMD EPYC)."]}}